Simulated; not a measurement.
{"formula": "SrTi4O8", "space_group": "C2/m", "property": "orbital make-up of the electronic states", "method": {"name": "r²SCAN+U (U = 1.4 eV on Ti), with Löwdin's projections of the states", "program": "our DFT code", "known_error": "In our tests on eleven compounds of Cr to Ni, VASP's U, which acts on other orbitals than our DFT code's, gave the d states 1 to 9 points more of the valence edge, in one made the lowest empty state another band's, and moved the d states' centre up by up to 0.4 eV and the anion's p down by up to 0.6 in the five where those were compared, while another choice of orbitals often changes a share by 10 to 60% of itself."}, "notes": ["Our DFT code projects the states on free atoms' orbitals, made orthogonal by Löwdin's method, and our own script averages over energy, so counts and shares are approximate.", "A shell's centre is the mean energy of the middle 80% of its filled states, over all its element's atoms, and its marks are the means around their 10% and 90% points. Its count includes its share of the bonds, so a formally empty shell has one too.", "What a shell has below the lowest energy that is counted, as in the 2s bands of N, O and F, is left out, so its count can be short.", "Energies are from the valence-band top, and states are counted down to −12 eV. A shell may have gaps between its marks, so its centre is a mean and needn't be a level. Weight in a distant band can pull a mark far out, and the centre too.", "The U lowers the filled states of the shell that it acts on and raises the empty ones, so these figures depend on its size.", "The shares of the highest filled and the lowest empty state are means over any states that are degenerate with them. Those within 0.3 eV can differ, since a flatter band nearby can outweigh that state.", "The rest of the states lies in shells that aren't named, such as most elements' outer s, or in no orbital, as between the atoms. Most metals' empty p shells aren't projected on, so their neighbours' counts and shares take in part of that weight.", "The empty d shell of Sr is projected on for the shares, and not for the counts.", "The d shell of Sr is wide enough to take in part of the neighbours' states, so its weight in the filled states can be too high.", "The remaining notes are on the crystal's structure and ground state.", "r²SCAN+U can choose the wrong magnetic order, or give one to a crystal that really has none.", "A U can give moments to a compound with one d electron that really has none, as it does the metal SrVO₃, and VO₂, whose ions really pair.", "With a U, an order of the d orbitals can distort a crystal far more than it really does."], "caution": "The crystal's structure or ground state is in some doubt; see the notes after the results.", "structure": {"cell": {"a": 10.42, "b": 5.98, "c": 6.841, "beta": 119.35}, "sites": [["Sr", "2a", 0, 0, 0], ["Ti", "2c", 0, 0, 0.5], ["Ti", "2d", 0, 0.5, 0.5], ["Ti", "4f", 0.25, 0.25, 0.5], ["O", "4i", 0.2201, 0, 0.6626], ["O", "4i", 0.2681, 0, 0.3236], ["O", "8j", 0.0346, 0.2509, 0.3248]], "relaxed_in": "r²SCAN+U (U = 1.4 eV on Ti)", "starting_structure": "a calculated one from the Alexandria database"}, "values": {"filled_shells": {"Ti 3d": {"electrons_per_atom": 2.0, "centre_eV": -4.81, "lower_mark_eV": -6.6, "upper_mark_eV": -0.2}, "O 2p": {"electrons_per_atom": 5.0, "centre_eV": -4.98, "lower_mark_eV": -6.5, "upper_mark_eV": -3.4}}, "shares_within_0.3_eV_of_the_valence_band_top_percent": {"Ti 3d": 82, "O 2p": 16, "Sr 4d": 1, "the rest": 2}, "shares_within_0.3_eV_of_the_conduction_band_bottom_percent": {"Ti 3d": 85, "O 2p": 11, "Sr 4d": 1, "the rest": 2}, "shares_of_the_highest_filled_state_percent": {"Ti 3d": 84, "O 2p": 15, "the rest": 1}, "shares_of_the_lowest_empty_state_percent": {"Ti 3d": 88, "O 2p": 7, "Sr 4d": 3, "the rest": 2}}, "ground_state": {"method": "r²SCAN+U", "program": "our DFT code", "energy_above_hull_meV_per_atom": 89, "magnetic_order": "antiferromagnetic", "kind_of_order_is_decided_in_this_method": false}, "notes_on_the_results": {"notes": ["The remaining notes are on the crystal's structure and ground state.", "The crystal's relaxation began in space group R-3m with 13 atoms in the primitive cell, and didn't keep that symmetry.", "The magnetic order is undecided, since the states that were compared may fill their orbitals differently.", "Against the structure on which the magnetic orders were first compared, the lowest one's relaxation strains the crystal by up to 1.6% and shifts atoms by up to 0.10 Å.", "The electrons with a U may settle in several states, and this is the lowest that a search found in this cell."]}, "run_times": {"this_property": ["Our DFT code, r²SCAN+U single point with density of states, 2 runs (26 atoms, 100 k-points, 540-point k-mesh for the density of states, spin-polarised): 5.5 to 5.8 min each on 16 vCPUs (AMD EPYC).", "Of these, the runs added for the analysis of the shells (methods run: r²SCAN+U) used 89 vCPU-minutes.", "Of these, the runs added for the analysis of the band edges (methods run: r²SCAN+U) used 92 vCPU-minutes.", "A calculation may also rest on runs that weren't added for it."]}}